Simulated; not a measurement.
{"formula": "Na2NpPuN4", "space_group": "P2/m", "property": "lattice thermal conductivity", "of": {"temperature_K": 600}, "method": {"name": "the phonons' Boltzmann equation with three-phonon, four-phonon and isotope scattering but none by spins, and wave-like tunnelling between branches, on forces from r²SCAN", "program": "The DFT code, phono3py 4.13 and FourPhonon 1.3, with our own scripts for the force constants"}, "notes": ["Np and Pu are ordered here on sites with like surroundings, over which a real sample may mix them at random. The conductivity is the ordered model's. Scattering by disorder is left out, so the disordered alloy's may be several times lower, above all where it mixes unlike masses.", "The conductivity is a mean over directions, for the perfect lattice as it is at 0 K, whether or not that survives to this temperature.", "The force constants were fitted to the forces in 176 randomly displaced supercells, with Born charges found by perturbation theory with PBEsol+U, on the crystal as relaxed in that, with a U of 4 eV on Np and 4 eV on Pu.", "The forces are those of the ferromagnetic state that was calculated, at 0 K. Heat that the spins carry is left out, and so is their scattering of phonons. That scattering would lower the lattice's part, above all where the spins are disordered. In our test at 300 K, MnF₂, MnO and MnTe, and NiO and Fe₂O₃ with a U, came out at 0.7 to 1.4 times their measured conductivities, but Cr₂O₃ at 3.4 times.", "The strongest bonds set the cubic forces' share, which says little of a loosely held atom.", "The carriers' medians are weighted by the heat that each mode carries, and that of the free path needn't be the product of the other two. These medians follow whichever modes still carry the heat, so more scattering can raise them.", "The carriers' speed along a direction is only its part that way, and the figures that name no direction are of the mean.", "Branches are counted from the lowest at each wavevector.", "The phonons' mesh has 1,377 wavevectors, and a listed mode's share of the heat is that of all its equivalent wavevectors together. The modes nearest Γ also stand for the longer waves that the mesh misses, so their shares, and those of the lowest frequencies, depend on the mesh.", "Tunnelling between branches is in the conductivity, and is left out of the shares of the heat and of the medians.", "An element's sites are numbered in the order in which the structure lists them.", "The heat capacity and the diffusivity too are the vibrations' alone.", "Np and Pu are each taken as one isotope, and the defects that radioactive decay leaves in a real crystal, which lower its conductivity, are left out.", "Wavevectors q are in the reciprocal axes of the conventional cell.", "The vibrations are calculated without spin–orbit coupling, which can shift them with such heavy atoms.", "We haven't tested the vibrations of any compound of Np, Pu, Am or Cm against measurement.", "The remaining notes are on the crystal's structure and ground state.", "A partly filled 5f shell has several states in r²SCAN, and a calculation can end in one that is up to 0.1 eV per atom above the lowest, with another gap and another ranking of the magnetic orders.", "The ground state's moments on neptunium and plutonium are the spins alone, without the orbital moments that spin–orbit coupling brings. The real moments on neptunium and plutonium, and their order, may be quite different, or they may vanish.", "r²SCAN puts the filled 5f levels of neptunium and plutonium too high and the empty ones too low, so the real gap may be much wider than r²SCAN's.", "The ground state's two gaps alone don't show whether spin–orbit coupling has inverted the bands.", "With spin–orbit coupling a gap in r²SCAN is usually too narrow, unless the bands are inverted, so it needn't be nearer the real one than the gap without.", "r²SCAN can choose the wrong magnetic order, or give one to a crystal that really has none."], "caution": "Some of these results are doubtful; see the notes after them.", "values": {"conductivity_W_per_m_K": 3.0, "conductivity_by_axis_W_per_m_K": {"a": 1.6, "b": 4.1, "c": 3.6}, "principal_conductivities_W_per_m_K": [1.3, 3.6, 4.1], "isotopically_pure_conductivity_W_per_m_K": 3.0, "conductivity_in_100_nm_grains_W_per_m_K": 2.5, "conductivity_by_axis_within_one_100_nm_grain_W_per_m_K": {"a": 1.4, "b": 3.5, "c": 3.0}, "frequency_below_which_heat_is_carried_in_100_nm_grains_cm-1": {"50%": 78, "90%": 242}, "percent_of_heat_by_the_lowest_three_branches_in_100_nm_grains": 65, "lattice_thermal_diffusivity_mm2_per_s": 1.1, "isochoric_heat_capacity_MJ_per_m3_K": 2.69, "heat_carriers": {"median_free_path_nm": 9.3, "median_speed_km_per_s": 2.9, "median_lifetime_ps": 3.0, "percent_of_heat_capacity_that_carries_half_the_heat": 1.6}, "heat_carriers_along_the_best_direction": {"median_speed_km_per_s": 2.5, "median_lifetime_ps": 2.4, "percent_of_heat_capacity_that_carries_half_the_heat": 1.4}, "heat_carriers_along_the_worst_direction": {"median_speed_km_per_s": 1.7, "median_lifetime_ps": 7.8, "percent_of_heat_capacity_that_carries_half_the_heat": 0.28}, "frequency_below_which_heat_is_carried_cm-1": {"50%": 70, "90%": 200}, "percent_of_heat_by_frequency_cm-1": {"0 to 50": 38, "50 to 100": 33, "100 to 150": 15, "150 to 200": 4, "200 to 250": 2, "250 to 300": 2, "300 to 350": 1, "over 350": 5}, "percent_of_heat_by_branch": {"1": 15, "2": 24, "3": 31, "4": 8, "5": 4, "6": 2, "7 to 24": 16}, "modes_that_carry_the_most_heat": [{"branch": 3, "at": "q = (0, 1/17, 0)", "equivalent_wavevectors": 2, "frequency_cm-1": 32, "speed_km_per_s": 5.6, "lifetime_ps": 30, "percent_of_heat": 3.0}, {"branch": 3, "at": "q = (0, 0, 1/9)", "equivalent_wavevectors": 2, "frequency_cm-1": 37, "speed_km_per_s": 5.7, "lifetime_ps": 22, "percent_of_heat": 2.7}, {"branch": 3, "at": "q = (1/9, 1/17, 0)", "equivalent_wavevectors": 4, "frequency_cm-1": 36, "speed_km_per_s": 5.1, "lifetime_ps": 10.0, "percent_of_heat": 1.6}, {"branch": 2, "at": "q = (0, 1/17, 1/9)", "equivalent_wavevectors": 4, "frequency_cm-1": 27, "speed_km_per_s": 3.2, "lifetime_ps": 25, "percent_of_heat": 1.6}, {"branch": 3, "at": "q = (0, 1/17, 1/9)", "equivalent_wavevectors": 4, "frequency_cm-1": 46, "speed_km_per_s": 5.4, "lifetime_ps": 7.5, "percent_of_heat": 1.4}, {"branch": 3, "at": "q = (1/9, 0, −1/9)", "equivalent_wavevectors": 2, "frequency_cm-1": 36, "speed_km_per_s": 5.5, "lifetime_ps": 10, "percent_of_heat": 1.2}, {"branch": 2, "at": "q = (1/9, 1/17, −1/9)", "equivalent_wavevectors": 4, "frequency_cm-1": 26, "speed_km_per_s": 3.3, "lifetime_ps": 18, "percent_of_heat": 1.2}, {"branch": 3, "at": "q = (1/9, 1/17, −1/9)", "equivalent_wavevectors": 4, "frequency_cm-1": 49, "speed_km_per_s": 5.4, "lifetime_ps": 5.9, "percent_of_heat": 1.1}], "heat_capacity_weighted_anharmonic_linewidth_percent_of_frequency": 6.0, "cubic_forces_at_classical_thermal_displacements_percent_of_harmonic": 19, "four_phonon_percent_of_heat_carrying_phonons_scattering": 14, "tunnelling_percent_of_conductivity": 13}, "structure": {"cell": {"a": 5.941, "b": 3.504, "c": 6.008, "beta": 109.49}, "sites": [["Na", "1a", 0, 0, 0], ["Na", "1f", 0, 0.5, 0.5], ["Np", "1e", 0.5, 0.5, 0], ["Pu", "1g", 0.5, 0, 0.5], ["N", "2m", 0.3131, 0, 0.7834], ["N", "2n", 0.3184, 0.5, 0.251]], "relaxed_in": "r²SCAN", "starting_structure": "a calculated one from the Alexandria database"}, "ground_state": {"method": "r²SCAN", "program": "dft", "energy_above_hull_meV_per_atom": 0, "magnetic_order": "ferromagnetic", "kind_of_order_is_decided_in_this_method": false}, "notes_on_the_results": {"notes": ["The direction of the lowest principal value lies 2° from the normal to b and c.", "The conductivity would be 17% higher without four-phonon scattering, and 1% lower in the relaxation-time approximation.", "Our own correction for the longest sound waves, which phono3py's mesh samples poorly, gives 8% of the conductivity.", "The grains' walls are taken to scatter every phonon. The conductivity in grains includes 0.40 W/(m K) of tunnelling, which was calculated again with the walls' scattering added to the modes' widths. The values by axis within one grain include tunnelling.", "Tunnelling isn't calculated again for the mean values without four-phonon scattering and with one isotope of each element, but is held at 0.40 W/(m K).", "By the fitted force constants, the lowest optical mode at Γ is 82 cm⁻¹, with 41% of its kinetic energy on Pu, 39% on Np and 18% on Na (17% on Na2); and the lowest mode of the waves that double the cell, at q = (1/2, 0, 0), is 37 cm⁻¹, moving the atoms mostly along c, with 46% of its kinetic energy on Pu and 44% on Np. Under 40 cm⁻¹ the fit can be off by tens of cm⁻¹, and can hide a weak instability. A mode can be low because its atoms are heavy, so these shares needn't show which atom is held most loosely.", "At 600 K its phonons are strongly damped. Heat then also shifts their frequencies, which is left out, and can change the value by a third or more.", "The fitted force constants give no imaginary phonon.", "Its harmonic spectrum, by frozen waves, isn't settled, since shifts of the atoms by about 0.003 Å changed the energy or the moments by more than harmonic forces allow. So its stability isn't known, and the same may have spoilt the numbers here.", "The remaining notes are on the crystal's structure and ground state.", "The magnetic order is undecided, since the lowest states are too close to rank with confidence."], "on_the_method": {"known_error": "In our test of r²SCAN near 300 K on 7 crystals with such strongly damped phonons, it was typically a factor of 1.4 from the measured value, and mostly too low. None of those was a metal or a magnet, or held hydrogen."}}, "run_times": {"this_property": ["Drawing of randomly displaced supercells: 2 s on 4 vCPUs (AMD EPYC).", "r²SCAN single point, 179 runs (spin-polarised): from 2.1 min (24 atoms, 56 k-points) to 73 min (40 atoms, 42 k-points) on 16 vCPUs, summing to 48 h.", "r²SCAN single point, 3 runs (40 atoms, spin-polarised): from 15 min (40 k-points) to 29 min (72 k-points) on 32 vCPUs, summing to 70 min.", "r²SCAN single point, with its SCF unconverged, 5 runs (spin-polarised): from 6.2 min (32 atoms, 48 k-points) to 13 min (40 atoms, 72 k-points) on 16 vCPUs, summing to 43 min.", "PBEsol+U single point, with its SCF unconverged, 3 runs (8 atoms, spin-polarised): from 36 s (80 k-points) to 2.8 min (384 k-points) on 4 vCPUs, summing to 5.9 min.", "PBEsol+U single point, 4 runs (8 atoms, spin-polarised): from 8 s (50 k-points, light settings) to 2.2 min (80 k-points) on 4 vCPUs (Intel Xeon), summing to 4.2 min.", "PBEsol+U single point, 2 runs (8 atoms, spin-polarised): 94 s (320 k-points) and 3.9 min (384 k-points) on 16 vCPUs.", "PBEsol+U search for the lowest filling of the orbitals, 2 runs (8 atoms, 24 k-points, spin-polarised, light settings): 39 to 83 s each on 4 vCPUs (Intel Xeon).", "PBEsol+U relaxation, 2 runs (8 atoms, spin-polarised): 95 s (144 k-points, 13 steps) and 22 min (160 k-points, 26 steps) on 16 vCPUs.", "PBEsol+U relaxation, with its SCF unconverged (8 atoms, 160 k-points, spin-polarised, 9 steps): 3.9 min on 16 vCPUs (Intel Xeon).", "PBEsol+U single point with band energies (8 atoms, 320 k-points, bands at 314 k-points, spin-polarised): 30 s on 16 vCPUs (Intel Xeon).", "PBEsol+U single point with band energies, 2 runs (8 atoms, 320 k-points, spin-polarised): 36 s (bands at 26 k-points) and 38 s (bands at 54 k-points) on 4 vCPUs (Intel Xeon).", "PBEsol+U DFPT permittivity and Born charges with their ground state (8 atoms, 210 k-points, 504-point k-mesh for the field's response in a reduced basis, 1,400-point k-mesh for the sum of the electric susceptibility, spin-polarised): 4.6 min on 16 vCPUs (Intel Xeon).", "phono3py and FourPhonon, phonon Boltzmann transport with three-phonon scattering and randomly sampled four-phonon processes, after a fit of force constants to given forces (8 atoms, 1,377 three-phonon q-points): 11 min on 16 vCPUs (AMD EPYC).", "Together these used 823 vCPU-hours."]}}